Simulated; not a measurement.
{"formula": "MnPO4·H2O", "space_group": "C2/c", "property": "lattice thermal conductivity", "of": {"temperature_K": 300}, "method": {"name": "the phonons' Boltzmann equation with three-phonon, four-phonon and isotope scattering but none by spins, and wave-like tunnelling between branches, on forces from r²SCAN+U", "program": "The DFT code, and phono3py 4.13, with our own scripts for the force constants, the four-phonon rates and the isotopes' scattering", "known_error": "In our test of r²SCAN near 300 K on 44 crystals that are bonded in three dimensions, it lay typically 13% above single crystals' measured values and 50% above polycrystals', and one in ten was off by a factor of 2. None of those was a metal or a magnet, or held hydrogen. Our first tests had four-phonon rates from the quartic constants alone. With this record's method, on r²SCAN's or r²SCAN+rVV10's forces from the DFT code, 68 crystals' conductivities near 300 K lay a median of 12% above their measured values, and missed them by a factor of 1.3 on average. Most of those have no molecular ion."}, "notes": ["The conductivity is a mean over directions, for the perfect lattice as it is at 0 K, whether or not that survives to this temperature.", "The force constants were fitted to the forces in 40 randomly displaced supercells, with Born charges found by perturbation theory with PBEsol+U, on the crystal as relaxed in that, with a U of 3.9 eV on Mn.", "The forces are those of the antiferromagnetic state that was calculated, at 0 K. Heat that the spins carry is left out, and so is their scattering of phonons. That scattering would lower the lattice's part, above all where the spins are disordered. In our test at 300 K, MnF₂, MnO and MnTe, and NiO and Fe₂O₃ with a U, came out at 0.7 to 1.4 times their measured conductivities, but Cr₂O₃ at 3.4 times.", "The strongest bonds set the cubic forces' share, which says little of a loosely held atom.", "The carriers' medians are weighted by the heat that each mode carries, and that of the free path needn't be the product of the other two. These medians follow whichever modes still carry the heat, so more scattering can raise them.", "The carriers' speed along a direction is only its part that way, and the figures that name no direction are of the mean.", "Branches are counted from the lowest at each wavevector.", "The phonons' mesh has 350 wavevectors, and a listed mode's share of the heat is that of all its equivalent wavevectors together. The modes nearest Γ also stand for the longer waves that the mesh misses, so their shares, and those of the lowest frequencies, depend on the mesh.", "Tunnelling between branches is in the conductivity, and is left out of the shares of the heat and of the medians.", "Hydrogen's zero-point motion is large, and its effect on the force constants is left out. In our test, r²SCAN gave LiH 1.5 times its measured conductivity, and NaH 3 times a pressed pellet's.", "An element's sites are numbered in the order in which the structure lists them.", "The heat capacity and the diffusivity too are the vibrations' alone.", "Wavevectors q are in the reciprocal axes of the conventional cell.", "The remaining notes are on the crystal's structure and ground state.", "In our tests on oxides, the gap in r²SCAN with a U missed measured ones by 0.5 eV on average, and was about as often too wide as too narrow.", "r²SCAN+U can choose the wrong magnetic order, or give one to a crystal that really has none."], "values": {"conductivity_W_per_m_K": 8.0, "conductivity_by_axis_W_per_m_K": {"a": 9.4, "b": 9.6, "c": 6.6}, "principal_conductivities_W_per_m_K": [4.7, 9.6, 9.8], "isotopically_pure_conductivity_W_per_m_K": 8.0, "conductivity_in_100_nm_grains_W_per_m_K": 6.1, "conductivity_by_axis_within_one_100_nm_grain_W_per_m_K": {"a": 7.6, "b": 7.0, "c": 5.0}, "frequency_below_which_heat_is_carried_in_100_nm_grains_cm-1": {"50%": 107, "90%": 253}, "percent_of_heat_by_the_lowest_three_branches_in_100_nm_grains": 58, "lattice_thermal_diffusivity_mm2_per_s": 3.4, "isochoric_heat_capacity_MJ_per_m3_K": 2.38, "heat_carriers": {"median_free_path_nm": 21, "median_speed_km_per_s": 3.2, "median_lifetime_ps": 6.5, "percent_of_heat_capacity_that_carries_half_the_heat": 2.2}, "heat_carriers_along_the_best_direction": {"median_speed_km_per_s": 2.5, "median_lifetime_ps": 5.5, "percent_of_heat_capacity_that_carries_half_the_heat": 2.0}, "heat_carriers_along_the_worst_direction": {"median_speed_km_per_s": 1.9, "median_lifetime_ps": 7.8, "percent_of_heat_capacity_that_carries_half_the_heat": 1.0}, "frequency_below_which_heat_is_carried_cm-1": {"50%": 88, "90%": 215}, "percent_of_heat_by_frequency_cm-1": {"0 to 50": 17, "50 to 100": 39, "100 to 150": 20, "150 to 200": 11, "200 to 250": 5, "250 to 300": 2, "300 to 350": 1, "over 350": 5}, "percent_of_heat_by_branch": {"1": 21, "2": 23, "3": 23, "4": 5, "5": 4, "6": 4, "7 to 54": 21}, "modes_that_carry_the_most_heat": [{"branch": 3, "at": "q = (0, 1/5, 0)", "equivalent_wavevectors": 2, "frequency_cm-1": 54, "speed_km_per_s": 6.0, "lifetime_ps": 33, "percent_of_heat": 4.1}, {"branch": 3, "at": "q = (0, 0, 1/5)", "equivalent_wavevectors": 2, "frequency_cm-1": 53, "speed_km_per_s": 6.1, "lifetime_ps": 23, "percent_of_heat": 2.8}, {"branch": 1, "at": "q = (0, 1/5, 0)", "equivalent_wavevectors": 2, "frequency_cm-1": 32, "speed_km_per_s": 3.5, "lifetime_ps": 45, "percent_of_heat": 1.9}, {"branch": 3, "at": "q = (1/7, 0, −1/5)", "equivalent_wavevectors": 2, "frequency_cm-1": 73, "speed_km_per_s": 7.0, "lifetime_ps": 9.9, "percent_of_heat": 1.6}, {"branch": 3, "at": "q = (0, 1/5, 1/5)", "equivalent_wavevectors": 4, "frequency_cm-1": 73, "speed_km_per_s": 5.1, "lifetime_ps": 11, "percent_of_heat": 1.6}, {"branch": 2, "at": "q = (1/7, 1/5, −1/5)", "equivalent_wavevectors": 4, "frequency_cm-1": 48, "speed_km_per_s": 3.4, "lifetime_ps": 23, "percent_of_heat": 1.5}, {"branch": 2, "at": "q = (1/7, 1/5, 0)", "equivalent_wavevectors": 4, "frequency_cm-1": 46, "speed_km_per_s": 4.1, "lifetime_ps": 15, "percent_of_heat": 1.4}, {"branch": 2, "at": "q = (0, 1/5, 1/5)", "equivalent_wavevectors": 4, "frequency_cm-1": 54, "speed_km_per_s": 4.3, "lifetime_ps": 13, "percent_of_heat": 1.3}], "heat_capacity_weighted_anharmonic_linewidth_percent_of_frequency": 1.6, "cubic_forces_at_classical_thermal_displacements_percent_of_harmonic": 15, "four_phonon_percent_of_heat_carrying_phonons_scattering": 6, "tunnelling_percent_of_conductivity": 5}, "structure": {"cell": {"a": 6.864, "b": 7.574, "c": 7.396, "beta": 112.02}, "sites": [["Mn", "4c", 0.25, 0.25, 0], ["H", "8f", 0.088, 0.0238, 0.7033], ["P", "4e", 0, 0.4226, 0.25], ["O", "4e", 0, 0.8999, 0.25], ["O", "8f", 0.0368, 0.306, 0.0969], ["O", "8f", 0.1971, 0.461, 0.8452]], "relaxed_in": "r²SCAN+U (U = 1.7 eV on Mn)", "starting_structure": "a measured one from the Crystallography Open Database"}, "ground_state": {"method": "r²SCAN+U", "program": "dft", "energy_above_hull_meV_per_atom": 0, "magnetic_order": "antiferromagnetic"}, "notes_on_the_results": {"notes": ["The isotopes' scattering is by Tamura's formula, with each atom's density of modes from our own sum over 18,518 wavevectors, in place of phono3py's widths.", "The four-phonon rates are our own sum of the golden rule. Beside the quartic constants, their amplitude has the cubic ones in second order, which cancel much of the quartic term where stiff bonds swing.", "Resonances, which the three-phonon rates already count, are subtracted from the four-phonon ones, and a rate that then falls below zero is set to zero.", "The direction of the lowest principal value lies 16° from the normal to a and b.", "The conductivity would be 7% higher without four-phonon scattering, and 1% lower in the relaxation-time approximation.", "Our own correction for the longest sound waves, which phono3py's mesh samples poorly, gives 12% of the conductivity.", "The grains' walls are taken to scatter every phonon. The conductivity in grains includes 0.42 W/(m K) of tunnelling, which was calculated again with the walls' scattering added to the modes' widths. The values by axis within one grain include tunnelling.", "Tunnelling isn't calculated again for the mean values without four-phonon scattering and with one isotope of each element, but is held at 0.42 W/(m K).", "By the fitted force constants, the lowest optical mode at Γ is 88 cm⁻¹, with 88% of its kinetic energy on O (59% on O2 and 23% on O3) and 10% on P; and the lowest mode of the waves that double the cell, at q = (0, 0, 1/2), is 63 cm⁻¹, with 53% of its kinetic energy on O (30% on O2 and 19% on O3), 25% on Mn and 22% on P. A mode can be low because its atoms are heavy, so these shares needn't show which atom is held most loosely.", "A separate calculation of its harmonic spectrum, by frozen waves, found no imaginary mode at its own wavevectors."]}, "run_times": {"this_property": ["Drawing of randomly displaced supercells: 3 s on 4 vCPUs (AMD EPYC).", "r²SCAN+U single point, 44 runs (spin-polarised): from 18 s (108 atoms, 4 k-points) to 1.7 min (180 atoms, 2×2×2 k-mesh) on 16 vCPUs (AMD EPYC), summing to 32 min.", "PBEsol+U single point, 2 runs (36 atoms, 24 k-points, spin-polarised): 16 to 20 s each on 4 vCPUs (AMD EPYC).", "PBEsol+U single point (36 atoms, 120 k-points, spin-polarised): 18 s on 16 vCPUs (AMD EPYC).", "PBEsol+U search for the lowest filling of the orbitals (36 atoms, 8 k-points, spin-polarised, light settings): 12 s on 4 vCPUs (AMD EPYC).", "PBEsol+U relaxation (36 atoms, 24 k-points, spin-polarised, 8 steps): 16 s on 16 vCPUs (AMD EPYC).", "PBEsol+U single point with band energies, 2 runs (36 atoms, 120 k-points, spin-polarised): 24 s (bands at 35 k-points) and 33 s (bands at 78 k-points) on 16 vCPUs (AMD EPYC).", "PBEsol+U DFPT permittivity and Born charges with their ground state (36 atoms, 48 k-points, further k-points of its own for the field's response, spin-polarised): 49 s on 16 vCPUs (AMD EPYC).", "phono3py and our own script, phonon Boltzmann transport with three-phonon scattering and randomly sampled four-phonon processes, after a fit of force constants to given forces (18 atoms, 350 three-phonon q-points): 17 min on 16 vCPUs (AMD EPYC).", "Together these used 14 vCPU-hours."]}}